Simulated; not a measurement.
{"material": "amorphous HfAl₂O₅", "defect": "Cu in place of Al", "method": "These results are calculated by density functional theory, in the hybrid HSE06 unless a key names another functional. The film is modelled by 6 periodic cells, with no surface, which were chosen from 8 for a low energy and a wide gap. First the learned potential PET-MAD-S 1.6 quenched them from the melt at about 70 K/ps, with springs to keep hot anions from pairing. r²SCAN then aged each by keeping whichever of over 100 local disturbances lowered it, and r²SCAN+rVV10 relaxed it to zero stress. Plain r²SCAN then relaxed its atoms once more. Each site is a random Al atom of a cell. The film only relaxes about the defect, and isn't melted or annealed with it, so an impurity that was there during growth may be bonded otherwise. Our plane-wave PAW DFT code relaxed each charge at fixed volume and spin, first in r²SCAN (500 eV) from distorted starts and from the neighbouring charges' structures, and then in HSE06 (450 eV) from the best of those, at the k-point (¼, ¼, ¼), with Γ too for the band edges. Spin–orbit coupling and zero-point motion are left out. Charged cells have Kumagai and Oba's correction, and vertical levels that of Gake et al., both in our own code, with the film's dielectric constants from perturbation theory in r²SCAN, at Γ in one to three of its cells.", "known_error": "In our tests, mostly on vacancies, H and main-group guests in oxides and nitrides, a site's thermodynamic level in HSE06 moved by 0.05 eV in VASP at the same structures (root mean square), by 0.2 in a cell four times as large, and by 0.2 with 60% more starts, which moved a mean of six sites by 0.1. Most hardly moved, and a few by 1 eV or more. Those starts moved HSE06's vertical levels by 0.4 eV, and formation energies in both HSE06 and r²SCAN by 0.2, apart from two sites in Si₃N₄. Where we compared them, HSE06's gaps of such cells lay from about 1.5 eV under measured ones (SiO₂ and AlN) to about 1 over (Nb₂O₅), so whether a level near an edge is in a real film's gap isn't settled.", "check_against_measurements": "In HSE06, eleven vertical levels in amorphous oxides were 0.9 eV from measured absorption, photoemission and detrapping energies (root mean square), which misses our bar of 0.6, though an absorption also has the attraction that these leave out. The error in a change was 1.2 eV, against 2.1 for predicting none. HSE06's thermodynamic levels in two silicate glasses failed against redox potentials in melts: under 80% of pairs were in order, and changes were worse than predicting none. A melt compensates each charge and these cells don't, and the errors follow the defect's charge, by about 1 eV for each unit.", "definitions": "A level is the Fermi level at which two relaxed charges are equal in energy, whatever barrier lies between them. A vertical level keeps the atoms of its first charge, and has no attraction between electron and hole. Each method's edges are its own highest filled and lowest empty levels of the same cell with nothing added. They can be tail states, and they and the film's own traps can lie on the miscoordinated atoms that a fast quench leaves. U is the level at which a charge gains an electron less that at which it loses one. It is given only at sites where every carrier is on or beside the defect, and the spin on the Cu changes in both steps with no bond between anions made or broken, so its mean needn't be the difference of the mean levels. A carrier counts as spread if under about half of it lies in a sphere of 15 atoms' volume. So small a cell can't hold a shallow, hydrogen-like state. A state with no unpaired electron is spin-restricted. Each method has its own state of each charge, which is the lowest that it found, except that one with a spread carrier has to be 0.7 eV lower to count, and one with a carrier trapped elsewhere 0.5 eV. Charges that weren't tried can be lower, as the film itself can trap further carriers. A bond is any contact within 0.45 Å of the covalent radii's sum that no third atom bridges at over 80°. Formation energies have the Fermi level at the method's own valence edge, and exchange atoms with fcc Cu and fcc Al. They leave out what the glass itself gained, where undoing the defect shows a gain. If the Cu held all the change, its formal valence would be the charge plus 3. An atom's spin or share is that in its Voronoi cell.", "charges_tried": ["+1", "0", "−1", "−2"], "site": "3 of 6", "place_angstrom": [3.72, 10.26, 3.5], "bonds_of_the_Al_that_was_there_in_r2scan": "O at 1.77, O at 1.80, O at 1.81, O at 1.90, O at 1.92 Å", "the_host_cells_atoms_by_number_of_bonds_in_r2scan": {"Al": {"4": 9, "5": 15, "6": 4}, "Hf": {"6": 4, "7": 8, "8": 2}, "O": {"2": 1, "3": 47, "4": 22}}, "structure_before_relaxing_made_from_the_r2scan_host": {"lattice_angstrom": [[10.481, 0.263, -0.038], [0.264, 10.59, -0.136], [-0.039, -0.135, 10.837]], "positions_angstrom": {"Al1": [2.54, 3.18, 4.39], "Al2": [7.61, 3.88, 3.61], "Al3": [4.09, 4.8, 6.17], "Al4": [2.14, 8.14, 10.09], "Al5": [4.67, 5.15, 3.28], "Al6": [9.76, 1.92, 10.57], "Al7": [1.59, 0.49, 8.94], "Al8": [9.7, 6.68, 6.04], "Al9": [6.31, 9.16, 2.06], "Al10": [3.95, 3.42, 10.56], "Al11": [9.69, 4.06, 1.84], "Al12": [10.24, 7.91, 8.89], "Al13": [7.59, 6.3, 1.47], "Al14": [4.96, 1.39, 8.42], "Al15": [0.6, 8.87, 3.81], "Al16": [2.54, 2.82, 7.79], "Al17": [7.03, 5.8, 5.54], "Al18": [2.71, 5.88, 8.88], "Al19": [3.35, 7.82, 2.44], "Al20": [9.65, 8.5, 0.91], "Al21": [8.26, 8.24, 3.76], "Al22": [1.1, 8.61, 6.72], "Al23": [0.82, 0.79, 4.53], "Al24": [1.73, 5.48, 1.15], "Al25": [1.81, 6.0, 4.28], "Al26": [3.59, 10.35, 6.35], "Al27": [10.05, 3.88, 5.13], "Hf28": [7.59, 8.49, 7.12], "Hf29": [4.67, 6.72, 10.85], "Hf30": [1.92, 1.95, 1.38], "Hf31": [9.55, 1.03, 7.12], "Hf32": [7.17, 3.52, 10.49], "Hf33": [4.58, 7.74, 7.24], "Hf34": [7.5, 0.05, 9.79], "Hf35": [8.48, 0.85, 2.29], "Hf36": [7.74, 6.49, 9.3], "Hf37": [5.11, 1.92, 2.23], "Hf38": [4.42, 10.18, 0.06], "Hf39": [10.28, 4.29, 8.42], "Hf40": [7.05, 3.12, 7.06], "Hf41": [6.4, 0.3, 5.38], "O42": [5.92, 7.19, 5.9], "O43": [7.96, 4.56, 1.71], "O44": [9.86, 8.2, 7.03], "O45": [2.31, 8.97, 3.36], "O46": [3.54, 5.99, 7.27], "O47": [9.78, 6.16, 9.02], "O48": [5.51, 3.45, 0.78], "O49": [1.46, 7.47, 8.39], "O50": [1.8, 4.37, 8.51], "O51": [10.19, 2.38, 1.48], "O52": [0.83, 7.2, 5.14], "O53": [5.82, 8.59, 0.39], "O54": [3.98, 3.45, 3.28], "O55": [5.61, 10.54, 9.31], "O56": [8.08, 6.46, 7.06], "O57": [5.83, 0.27, 1.38], "O58": [9.23, 0.88, 9.25], "O59": [10.29, 5.06, 6.48], "O60": [0.83, 10.07, 7.77], "O61": [8.57, 6.69, 4.64], "O62": [2.51, 3.87, 0.84], "O63": [0.13, 5.12, 1.5], "O64": [9.0, 2.91, 7.6], "O65": [8.76, 10.03, 0.68], "O66": [7.3, 4.57, 8.74], "O67": [1.02, 1.2, 10.51], "O68": [7.99, 1.82, 0.42], "O69": [9.35, 3.62, 10.21], "O70": [10.23, 0.31, 3.19], "O71": [5.78, 4.56, 6.37], "O72": [2.15, 6.3, 10.61], "O73": [7.14, 7.6, 2.54], "O74": [0.38, 8.28, 10.57], "O75": [5.58, 1.7, 6.75], "O76": [7.02, 2.29, 3.01], "O77": [7.91, 10.47, 7.52], "O78": [7.94, 1.5, 5.73], "O79": [4.77, 8.89, 3.0], "O80": [2.9, 8.75, 6.54], "O81": [3.98, 2.82, 8.86], "O82": [4.47, 6.33, 1.99], "O83": [0.94, 2.09, 8.15], "O84": [2.09, 6.49, 2.61], "O85": [7.81, 9.14, 5.25], "O86": [3.59, 5.64, 4.64], "O87": [0.47, 9.8, 5.34], "O88": [3.74, 1.65, 11.16], "O89": [6.23, 7.64, 8.49], "O90": [0.09, 1.95, 5.62], "O91": [8.02, 4.15, 5.43], "O92": [2.73, 9.84, 9.73], "O93": [4.16, 5.06, 9.86], "O94": [9.83, 8.37, 2.75], "O95": [8.5, 8.55, 9.11], "O96": [3.12, 0.86, 7.83], "O97": [5.28, 9.72, 6.41], "O98": [4.96, 0.77, 4.01], "O99": [6.61, 2.11, 9.07], "O100": [3.21, 0.46, 2.07], "O101": [6.57, 5.88, 0.04], "O102": [3.09, 3.32, 6.12], "O103": [1.64, 2.03, 3.42], "O104": [3.3, 8.44, 0.77], "O105": [1.22, 4.37, 4.44], "O106": [2.6, 0.41, 5.05], "O107": [7.59, 10.04, 3.11], "O108": [8.67, 7.14, 0.4], "O109": [3.78, 7.56, 9.22], "O110": [6.33, 5.11, 3.8], "O111": [9.38, 3.67, 3.52], "Cu112": [3.72, 10.26, 3.5]}}, "gap_in_hse06_ev": 5.73, "gap_in_r2scan_ev": 4.53, "levels": [{"charges": "+1/0", "above_valence_edge_in_hse06_ev": 0.97, "below_conduction_edge_in_hse06_ev": 4.76, "above_valence_edge_in_r2scan_ev": 0.32}, {"charges": "0/−1", "above_valence_edge_in_hse06_ev": 1.4, "below_conduction_edge_in_hse06_ev": 4.33, "above_valence_edge_in_r2scan_ev": 1.08}, {"charges": "−1/−2", "above_valence_edge_in_hse06_ev": 3.56, "below_conduction_edge_in_hse06_ev": 2.17, "above_valence_edge_in_r2scan_ev": 2.67}], "vertical_levels": [{"from_charge": "+1", "to_charge": "0", "above_valence_edge_in_hse06_ev": 2.22, "below_conduction_edge_in_hse06_ev": 3.51}, {"from_charge": "0", "to_charge": "−1", "above_valence_edge_in_hse06_ev": 2.48, "below_conduction_edge_in_hse06_ev": 3.25}, {"from_charge": "−1", "to_charge": "0", "above_valence_edge_in_hse06_ev": 0.37, "below_conduction_edge_in_hse06_ev": 5.36}, {"from_charge": "−1", "to_charge": "−2", "above_valence_edge_in_hse06_ev": 5.61, "below_conduction_edge_in_hse06_ev": 0.12}, {"from_charge": "−2", "to_charge": "−1", "above_valence_edge_in_hse06_ev": 1.9, "below_conduction_edge_in_hse06_ev": 3.83}], "u_by_charge_in_hse06_ev": {"0": 0.43, "−1": 2.15}, "states_in_hse06": [{"charge": "+1", "unpaired_electrons": 1, "carriers": "on or beside the defect", "lowest_of_the_charges_tried_at_fermi_levels": "below 0.97 eV", "formation_energy_in_r2scan_ev": 6.81, "correction_included_in_hse06_ev": 0.19, "bonds_of_the_added_Cu": "O at 1.79, O at 1.82, O at 1.83, O at 1.86, O at 2.25 Å", "atoms_with_most_spin": [{"atom": "O100", "spin": 0.51, "from_the_added_atom_angstrom": 2.2, "bonds": "Hf at 2.08, Cu at 2.25, Hf at 2.26, Hf at 2.34 Å"}, {"atom": "O88", "spin": 0.41, "from_the_added_atom_angstrom": 4.1, "bonds": "Al at 2.06, Hf at 2.20, Hf at 2.21, Hf at 2.32 Å"}], "other_minima": [{"uncorrected_energy_over_this_in_hse06_ev": 0.14, "unpaired_electrons": 3, "carriers": "some trapped elsewhere in the film"}, {"uncorrected_energy_over_this_in_hse06_ev": 0.81, "unpaired_electrons": 3, "carriers": "some trapped elsewhere in the film"}, {"uncorrected_energy_over_this_in_hse06_ev": 0.97, "unpaired_electrons": 3, "carriers": "some trapped elsewhere in the film"}], "unpaired_electrons_tried_in_either_method": [1, 3], "starts": {"HSE06": 6, "r²SCAN": 19}, "largest_force_ev_per_angstrom": 0.014, "relaxed_positions_of_atoms_that_moved_over_0.15_angstrom": {"O100": [3.21, 0.57, 1.91], "Cu112": [3.79, 10.13, 3.75]}}, {"charge": "0", "unpaired_electrons": 2, "carriers": "on or beside the defect", "lowest_of_the_charges_tried_at_fermi_levels": "above 0.97 eV and below 1.40 eV", "formation_energy_in_r2scan_ev": 7.13, "bonds_of_the_added_Cu": "O at 1.86, O at 1.91, O at 1.92, O at 1.96, O at 1.96 Å", "atoms_with_most_spin": [{"atom": "Cu112", "spin": 0.98}, {"atom": "O100", "spin": 0.35, "from_the_added_atom_angstrom": 1.9, "bonds": "Cu at 1.91, Hf at 2.14, Hf at 2.28, Hf at 2.32 Å"}, {"atom": "O79", "spin": 0.19, "from_the_added_atom_angstrom": 1.9, "bonds": "Al at 1.81, Al at 1.84, Cu at 1.86 Å"}, {"atom": "O45", "spin": 0.12, "from_the_added_atom_angstrom": 2.0, "bonds": "Al at 1.76, Al at 1.79, Cu at 1.96 Å"}], "other_minima": [{"uncorrected_energy_over_this_in_hse06_ev": 0.02, "unpaired_electrons": 0}], "unpaired_electrons_tried_in_either_method": [0, 2], "starts": {"HSE06": 2, "r²SCAN": 15}, "largest_force_ev_per_angstrom": 0.015, "relaxed_positions_of_atoms_that_moved_over_0.15_angstrom": {"O106": [2.54, 0.59, 5.14]}}, {"charge": "−1", "unpaired_electrons": 1, "carriers": "on or beside the defect", "lowest_of_the_charges_tried_at_fermi_levels": "above 1.40 eV and below 3.56 eV", "formation_energy_in_r2scan_ev": 8.21, "correction_included_in_hse06_ev": 0.07, "bonds_of_the_added_Cu": "O at 1.90, O at 1.94, O at 1.99, O at 2.00, O at 2.08 Å", "atoms_with_most_spin": [{"atom": "Cu112", "spin": 0.73}], "unpaired_electrons_tried_in_either_method": [1], "starts": {"HSE06": 1, "r²SCAN": 13}, "largest_force_ev_per_angstrom": 0.022, "relaxed_positions_of_atoms_that_moved_over_0.15_angstrom": {"Al15": [0.55, 8.99, 3.7], "O52": [0.86, 7.09, 5.28], "O106": [2.51, 0.65, 5.18], "Cu112": [3.75, 10.21, 3.72]}}, {"charge": "−2", "unpaired_electrons": 0, "carriers": "on or beside the defect", "lowest_of_the_charges_tried_at_fermi_levels": "above 3.56 eV", "formation_energy_in_r2scan_ev": 10.89, "correction_included_in_hse06_ev": 0.45, "bonds_of_the_added_Cu": "O at 1.94, O at 1.97, O at 2.01, O at 2.19 Å", "unpaired_electrons_tried_in_either_method": [0, 2], "starts": {"HSE06": 1, "r²SCAN": 13}, "largest_force_ev_per_angstrom": 0.042, "relaxed_positions_of_atoms_that_moved_over_0.15_angstrom": {"Al1": [2.6, 2.62, 4.55], "Al3": [3.94, 4.83, 6.11], "Al5": [4.51, 4.94, 3.21], "Al8": [9.64, 6.54, 5.96], "Al9": [6.17, 9.09, 2.11], "Al11": [10.02, 4.29, 2.16], "Al15": [0.73, 8.29, 3.82], "Al19": [2.99, 8.67, 2.5], "Al23": [0.75, 0.44, 4.26], "Al24": [2.18, 5.39, 1.13], "Al25": [1.71, 5.72, 4.01], "Al27": [10.36, 3.65, 5.15], "Hf29": [4.56, 6.7, 10.99], "Hf35": [8.12, 0.77, 2.29], "O43": [8.28, 4.73, 1.78], "O45": [1.63, 9.66, 3.0], "O51": [10.49, 2.88, 1.32], "O52": [0.59, 6.76, 4.96], "O54": [3.84, 3.24, 3.23], "O59": [10.22, 4.91, 6.42], "O61": [8.38, 6.71, 4.67], "O62": [2.49, 3.75, 0.59], "O63": [0.87, 5.19, 2.29], "O67": [0.97, 0.98, 10.6], "O68": [8.15, 1.86, 0.45], "O70": [9.68, 0.76, 3.29], "O71": [5.63, 4.68, 6.4], "O76": [7.06, 2.46, 2.83], "O82": [3.86, 5.75, 1.77], "O84": [2.09, 7.26, 3.1], "O86": [3.5, 5.52, 4.53], "O87": [0.56, 9.45, 5.2], "O90": [0.13, 1.69, 5.62], "O91": [7.72, 4.18, 5.39], "O98": [5.3, 1.16, 4.11], "O100": [3.36, 0.38, 1.96], "O103": [1.56, 1.83, 3.3], "O105": [1.42, 4.03, 4.58], "O106": [2.6, 0.8, 5.21], "O107": [7.39, 9.91, 3.18], "O110": [6.2, 5.1, 3.59], "O111": [9.42, 3.84, 3.71], "Cu112": [4.08, 10.4, 3.89]}}]}